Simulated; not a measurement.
{"formula": "RbLa2Cl6", "space_group": "C2/c", "property": "relaxed structure and formation energy", "method": {"name": "r²SCAN+rVV10", "program": "dft", "known_error": "On compounds with a large volume per atom in our tests, it missed measured formation enthalpies by 0.06 eV per atom and volumes by 1.7% on average. Its competing phases and elements may have used any of our builds. Put on one zero, their energies agreed within 0.13 meV per atom in nine of ten, but about one magnetic run in fifty ended in another state."}, "notes": ["A learned potential took the relaxation's first steps, and DFT finished it. No distortion of lower symmetry was looked for, except any that an order of spins or orbitals brings, so the crystal may be unstable against one.", "The hull is built from a list of measured and predicted phases of these elements, in the same method. Most of those were relaxed by a learned potential and then loosely by DFT, which in a few left the potential's cell as it was.", "A label such as Cl1 counts that element's sites, in the structure's order.", "The formation energy is relative to bcc Rb, double hcp La and Cl₂ molecules.", "Our list of phases has no other structure of this formula, so none was compared.", "Without a U, r²SCAN+rVV10 can turn an insulating oxide or halide with moments into a metal.", "r²SCAN+rVV10 can give a metal moments that are too large, or that the real one lacks, and can choose the wrong order."], "caution": "Some of these results are doubtful; see the notes after them.", "structure": {"cell": {"a": 16.963, "b": 9.015, "c": 7.569, "beta": 102.66}, "sites": [["Rb", "4e", 0, 0.2205, 0.25], ["La", "8f", 0.2348, 0.4992, 0.1175], ["Cl", "8f", 0.1076, 0.4885, 0.8051], ["Cl", "8f", 0.1675, 0.1838, 0.5807], ["Cl", "8f", 0.1689, 0.1849, 0.0887]], "relaxed_in": "r²SCAN+rVV10", "before_relaxation": {"source": "a calculated one from the Alexandria database", "space_group": "C2/c", "cell": {"a": 17.372, "b": 9.147, "c": 7.682, "beta": 103.12}, "sites": [["Rb", "4e", 0, 0.2308, 0.25], ["La", "8f", 0.2369, 0.4984, 0.1179], ["Cl", "8f", 0.1133, 0.4887, 0.8044], ["Cl", "8f", 0.1697, 0.182, 0.5795], ["Cl", "8f", 0.171, 0.1837, 0.0894]]}}, "values": {"formation_energy_eV_per_atom": -2.605, "energy_above_hull_meV_per_atom": 56, "cohesive_energy_eV_per_atom": 4.51, "band_gap_eV": 0.0, "states_at_fermi_level_per_eV_per_atom": 0.11, "unenhanced_sommerfeld_coefficient_mJ_per_K2_per_mol_of_atoms": 0.27, "density_g_per_cm3": 3.39, "volume_Å3_per_atom": 31.37, "magnetic_order": "antiferromagnetic", "kind_of_order_is_decided_in_this_method": true, "net_moment_μB_per_formula_unit": 0.0, "dimensions_of_bonding": 3, "is_polar": false, "nearest_neighbours_Å": {"La–Cl": 2.83, "Rb–Cl": 3.17}, "neighbours": {"Rb": "6 Cl (2 at 3.17 and 4 at 3.37 Å)", "La": "8 Cl at 2.83 to 3.07 Å", "Cl1": "2 La at 2.83 Å (84° apart) and 1 Rb at 3.17 Å", "Cl2": "3 La (1 at 2.98, 1 at 3.00 and 1 at 3.07 Å) and 1 Rb at 3.37 Å", "Cl3": "3 La (1 at 2.97, 1 at 3.00 and 1 at 3.04 Å) and 1 Rb at 3.37 Å"}, "shortest_distances_of_other_pairs_Å": {"La–La": 3.78}, "lowest_mixture_of_other_formulas": [{"formula": "LaCl3", "space_group": "P6_3/m", "share_of_atoms": 0.444, "formation_energy_eV_per_atom": -2.871, "structure_is_from": "the Materials Project"}, {"formula": "Rb2LaCl5", "space_group": "Pnma", "share_of_atoms": 0.444, "formation_energy_eV_per_atom": -2.628, "structure_is_from": "the Materials Project"}, {"formula": "LaCl", "space_group": "P6_3/mmc", "share_of_atoms": 0.111, "formation_energy_eV_per_atom": -1.954, "structure_is_by_analogy": true}], "energy_above_that_mixture_meV_per_atom": 56}, "notes_on_the_results": {"notes": ["The states at the Fermi level are averaged over about 0.1 eV. Its bands overlap so little that this average may be what gives it most of them, so they and the Sommerfeld coefficient are only rough.", "Through its 8 Cl, La shares faces with 2 La, and edges with 4 La. That count leaves out Rb.", "Any gap is under 0.05 eV, as the valence and conduction bands touch or nearly do."]}, "run_times": {"relaxation_and_ground_state": ["The learned potential PET-MAD, first guess at the structure, which DFT may not use (18 atoms): 11 s on 4 vCPUs (AMD EPYC).", "r²SCAN+rVV10 single point, 15 runs: from 14 s (18 atoms, 48 k-points, light settings) to 92 s (18 atoms, 192 k-points, spin-polarised) on 16 vCPUs (Intel Xeon), summing to 9.7 min.", "r²SCAN+rVV10 relaxation, 2 runs (18 atoms, spin-polarised): 52 s (75 k-points, 4 steps) and 64 s (48 k-points, 6 steps) on 16 vCPUs (Intel Xeon).", "r²SCAN+rVV10 single point with band energies, 3 runs (18 atoms, 192 k-points, spin-polarised): from 69 s (bands at 30 k-points) to 3.5 min (bands at 139 k-points) on 16 vCPUs (Intel Xeon), summing to 6.7 min.", "Together these used 4.9 vCPU-hours."]}}